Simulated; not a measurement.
{"formula": "BaFe12O19", "space_group": "P6_3/mmc", "property": "a calculation that gave no result", "of": "relaxed structure and ground state", "method": {"name": "AM05", "program": "VASP 6.6.1", "in_general": "The crystal is relaxed with density functional theory in VASP, a plane-wave PAW code, using AM05, a GGA functional, with spin. DFT starts from a learned potential's guess (PET-MAD or PET-OMat) where that lies near the starting structure, and from the starting structure too where the guess goes far. A few collinear magnetic orders are tried wherever a moment survives, and the relaxation keeps the starting symmetry unless such an order lowers it. All this is at 0 K, for perfectly ordered crystals, without zero-point energy, spin–orbit coupling, a Hubbard U or long-range dispersion forces. VASP gives the energies, forces and stresses, and our own optimiser moves the atoms and the cell, with the stress corrected for the finite cutoff."}, "notes": ["Its times may leave out other runs that it had begun."], "structure": {"relaxed_in": null, "starting_structure": "a measured one from the Crystallography Open Database", "before_relaxation": {"space_group": "P6_3/mmc", "cell": {"a": 5.865, "c": 23.099}, "sites": [["Ba", "2c", "1/3", "2/3", 0.25], ["Fe", "2a", 0, 0, 0], ["Fe", "2b", 0, 0, 0.25], ["Fe", "4f", "1/3", "2/3", 0.528], ["Fe", "4f", "1/3", "2/3", 0.6897], ["Fe", "12k", 0.1666, 0.3332, 0.1083], ["O", "4e", 0, 0, 0.1519], ["O", "4f", "1/3", "2/3", 0.0555], ["O", "6h", 0.812, 0.624, 0.25], ["O", "12k", 0.159, 0.318, 0.5523], ["O", "12k", 0.5, 0, 0.1493]]}}, "notes_on_the_results": {"notes": ["It was stopped before it finished."]}, "run_times": {"this_calculation": ["The learned potential PET-OMat, first guess at the structure, which DFT may not use (64 atoms): 13 s on 4 vCPUs (Intel Xeon).", "VASP, AM05 single point (64 atoms, 9 k-points, spin-polarised, light settings): 33 min on 32 vCPUs (AMD EPYC).", "The learned potential PET-OMat, finite-difference Hessian to precondition DFT's relaxation (64 atoms): 27 s on 4 vCPUs (AMD EPYC).", "VASP, AM05 relaxation, unfinished (64 atoms, 50 k-points, spin-polarised): 10 h on 32 vCPUs (AMD EPYC).", "Together these used 338 vCPU-hours."]}}